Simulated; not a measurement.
{"material": "amorphous SiO₂/largely crystalline HfO₂ with an oxide layer of 75% Sn and 25% Nd", "family": "dipole layers between amorphous silica and largely crystalline hafnia", "design": {"dopant": "Sn", "codopant": "Nd", "share": 25}, "added_cations_1e14_per_cm2": {"Nd": 1.81, "Sn": 5.44}, "method": "Learned potentials made this structure. NEP89 quenched the two films, and PET-MAD relaxed them, and then, with every mass set to 25 u, melted the middle of the stack at 5000 K, held it at 3200 K for 4.5 ps, cooled it to 1400 K in 9 ps and then to 100 K, and relaxed it. r²SCAN in our DFT code at 500 eV (PAW, Γ point, dipole correction) then relaxed it for up to 12 steps, towards 0.12 eV/Å. Atoms tagged 0 stayed where the potentials put them, and those tagged 2 moved as one body. The undoped stacks' and crystalline oxides' values were calculated beforehand in our DFT code, with the same PAW files. A threshold shift is the vacuum step of a blank, which is the same stack with a layer of HfO₂, less this stack's. The learned potential is poor for open 4f shells, so it melted La in place of Nd, and only the DFT relaxation tells the two apart. There Nd is trivalent, with its 4f electrons held in the core, so their levels are left out of the gap.", "check_against_measurements": {"summary": "This method missed its check against measured shifts twice. At first, against the stack with no layer, only three of La, Al, Y, Mg and Sc had the right sign, where four were asked. The blank was brought in after that, and Ti, Ta, Sr and three lanthanides were tried, the last with Y standing in for them in the melt. Differences between layers were then 0.32 V off (root mean square), where 0.25 was allowed and predicting no change gives 0.44. Against the blank, ten of the 11 shifts were too negative, and two of the three measured as positive weren't reproduced. The most negative shift was about twice the largest reported for it, and for the four new elements with negative measured shifts, differences were no better than predicting none. So the check supports a large change's direction, and not its size. Most measured doses are unknown, and two values are inferred from abstracts. The other elements, and the gap, thickness and energy, are unchecked.", "properties": {"threshold shift": {"bar": "missed, with differences between layers 0.32 V off, where 0.25 was allowed and predicting no change gives 0.44, and two of three measured positive shifts not reproduced", "least_change_taken_as_resolved": "0.75 V"}}}, "limits": "There is no silicon channel, gate metal or fixed charge, and the layer was put at the interface by hand. The potentials have no explicit long-range electrostatics. PET-MAD's energies favour large dipoles more than r²SCAN's do, so it probably exaggerates differences between layers. The slab's free faces can set its gap. The melt's height is fixed by an assumed volume for each oxide, which the added thickness mostly repeats.", "caution": "Some of these results are doubtful; see the notes after them.", "zero_of_the_shifts": "The blank only adds HfO₂ to HfO₂, which should shift nothing, yet its vacuum step lies 0.26 ± 0.05 V from that of the stack with no layer, for an unknown cause. So the zero of these shifts is unsure by about that much, and those from the blank were mostly more negative than the measured ones. This layer's mean shift is negative from the blank and positive from the stack with no layer, so the calculation doesn't show which way it moves a threshold.", "cells": 122, "threshold_shift_V": {"mean": -0.174, "standard_error": 0.07}, "added_thickness_angstrom": {"mean": 2.74, "standard_error": 0.023}, "slab_gap_r2SCAN_plus_HSE06_opening_eV": {"mean": 3.782, "standard_error": 0.056}, "energy_per_cation_from_crystalline_oxide_eV": {"mean": 0.425, "standard_error": 0.032}, "single_cells_shifts_V": [0.64, 0.15, -0.18, -0.17, 1.01, -0.31, -0.71, -0.58, -0.07, 0.14, 0.23, 0.61, -0.29, -0.24, 0.24, -1.49, 0.0, 1.47, -0.47, -0.31, 0.86, 0.71, 0.13, 0.67, -0.03, -0.51, -0.79, -0.83, 1.64, 0.11, -0.29, 0.45, 0.1, 0.65, -2.85, -1.07, -1.08, 0.03, -1.18, -0.27, -0.31, -0.21, 0.53, 0.5, -1.19, 0.1, 0.15, 0.34, -0.31, -0.49, 1.12, -0.48, 0.21, -1.09, -0.82, -1.25, -1.06, -1.61, -0.4, 0.05, -0.67, 0.24, 0.93, 0.36, -0.63, -0.01, 0.15, -0.38, -0.75, 0.0, -0.41, 0.23, -0.07, -0.67, 0.32, 0.41, 0.34, 0.15, -0.38, -1.99, -1.11, 0.39, 0.44, -0.53, 0.75, 0.53, -0.45, 1.12, -0.26, 0.29, -0.62, -1.3, -1.26, -0.69, -0.78, -1.12, -1.57, -0.36, 0.21, -0.41, 0.04, 0.65, 1.38, -0.11, 0.06, -0.2, -1.04, -0.63, 1.11, -0.07, -0.92, -2.43, 0.75, -0.22, 0.23, 0.54, 0.7, -1.6, -0.17, -0.12, 1.17, -0.64], "report": "Means over 122 cells, each ± its standard error. Learned potentials melted, quenched and relaxed them, and r²SCAN relaxed their middles further.\nLeft out: 6 because the gap was under 0.2 eV.\nThreshold shift from the blank: −0.17 ± 0.07 V. Single cells scatter by 0.78 V, with quartiles of −0.63, −0.14 and +0.31 V.\nThat is a dipole of −0.06 ± 0.03 D for each added cation, counted positive where the hafnia's side is positive.\nFrom the stack with no layer, the shift would be +0.07 ± 0.08 V. The check against measurements didn't settle which zero is better.\nFormal ionic charges on the same atoms, with no electronic screening, would give −0.68 ± 0.37 V from the blank.\nIn 3 of the cells, HSE06 at fixed atoms moves the shift by +0.01 ± 0.02 V. That isn't included.\nNo measured shift was compared for Nd.\nNo measured shift was compared for Sn.\nNd: effective coordination number 5.3, with Nd–O bonds of 2.39 Å. Of its oxygens, 39% also bind Si and 54% Hf. Its depths have a standard deviation of 1.9 Å.\nSn: effective coordination number 4.9, with Sn–O bonds of 2.02 Å. Of its oxygens, 36% also bind Si and 54% Hf. Its depths have a standard deviation of 2.0 Å.\nAgainst the stack with no layer, Si–O–Si bridges change by −2.3 ± 0.2 a cell, and oxygens on just one Si by +4.7 ± 0.4. Against the blank, whose HfO₂ itself opens about two bridges, they change by −0.3 ± 0.2 and +0.6 ± 0.4.\nCells with an O–O bond: 3.\nThickness added to the stack with no layer: +2.74 ± 0.02 Å. The melt was held 2.82 Å taller, by an assumed 38.8 Å³ for each added cation with its oxygen, so this thickness mostly repeats an input.\nGap of the whole slab: 3.78 ± 0.06 eV, against 5.10 in the blank. It is r²SCAN's mean of 2.68 eV, plus the 1.10 eV that HSE06 adds in 3 of the cells.\nIn r²SCAN the highest filled state lies 95% on O, with 30% in the two unmelted outer layers. In r²SCAN the lowest empty state lies 58% on O, 33% on Sn, with 2% in the two unmelted outer layers. A state's shares are as our DFT code divides it among the atoms, and another division would give other shares.\nEnergy to take in a cation from Nd₂O₃ (space group 206, relaxed in r²SCAN in VASP) and SnO₂ (space group 136, relaxed in r²SCAN in VASP): +0.42 ± 0.03 eV. It includes what the fast quench leaves in the glass.\nThe learned potential is poor for open 4f shells, so it melted La in place of Nd, and only the DFT relaxation tells the two apart. There Nd is trivalent, with its 4f electrons held in the core, so their levels are left out of the gap.\nr²SCAN's root mean square force on the melted atoms was 0.25 eV/Å before it relaxed them. The largest force left in a cell has a median of 0.11 eV/Å, and is at most 3.50.", "notes_on_the_results": {"known_limit": "Where our DFT code holds a lanthanide's 4f shell in the core, it uses pslibrary's PAW files with an added f projector. That projector was set by agreement with VASP, so a repeat in VASP isn't wholly independent. "}, "run_times": ["melt and quench of 2 cells with the learned potential PET-MAD, 64 runs (167 atoms): 2,183 to 5,127 s each on 4 vCPUs (AMD EPYC, Intel Xeon).", "r²SCAN relaxation in our DFT code, 128 runs (167 atoms): 126 to 1,354 s each on 16 vCPUs (AMD EPYC, Intel Xeon).", "HSE06 single point in our DFT code, 3 runs (167 atoms): 932 to 1,155 s each on 16 vCPUs (Intel Xeon)."]}